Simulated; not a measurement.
{"film": "amorphous In–Ga–Zn oxide (In:Ga:Zn = 5:1:3)", "defect": "two H in an oxygen vacancy", "method": "Plane-wave PAW DFT in VASP 6.6.1, with the potentials In_d, Ga_d_GW, Zn, O and H, at 450 eV, in a periodic amorphous cell of about 72 metal atoms, made self-consistent at the one k-point (¼, ¼, ¼). Each run begins with a rough one in PBEsol, which in a charged cell gives a BRMIX warning, as it starts from neutral atoms. Every run is a single point at a structure that r²SCAN relaxed in our DFT code, in a cell that a learned potential had quenched. A defect's structure is a minimum from a search about one site. It needn't be the lowest there, nor its charge the stable one. The cell has one defect for about 100 O, and a uniform background cancels any charge. Its O are matched to the perfect film's by the least movement, which also names any vacant site, and a distance from the defect is from the nearest of that site and its H. r²SCAN and LAK are meta-GGAs, and HSE06 is a screened hybrid. A shift is a core electron's binding energy, as XPS sees it, less its element's mean in the perfect cell. An initial-state shift has no hole, and is that of the depth of r²SCAN's 1s level, for the metals too. A shift with the hole comes from the cost in total energy of taking an electron from one atom's O 1s, In 3d, Ga 2p or Zn 2p shell and out of the cell, while the valence electrons relax, without spin, and the atoms and the other core electrons are held. That cost less the 1s level's depth is set against its mean over eight O, or two atoms of that metal, drawn at random from the perfect cell, and the difference is added to the initial-state shift. A defect's cell is aligned with the perfect one on the levels of the half of the atoms that lie furthest from the defect. The atoms described are any hydroxyl's O, the nearest metal to any H on metal and, where electrons are trapped, the nearby metal or pair of metals whose spheres gain most s electrons in r²SCAN. Beside an H, those must also match the metals that hold the electrons in our DFT code. If that leaves no O or no metal, the most changed one is added, which is that within 4 Å whose 1s level the defect moves most, up or down. In, Ga and Zn count as bonded to O within 2.65, 2.35 and 2.5 Å, and to H within 2.45, 2.2 and 2.25, and H to O within 1.3.", "film's_making": "The film is modelled by 6 cubic, periodic and stoichiometric cells of 168 atoms, with no surface and no hydrogen of their own. A learned potential cooled each from a melt, at 10 K/ps from 1,900 to 700 K, at no pressure. 2 more of this film's cells were dropped for beginning to crystallise. r²SCAN relaxed the cells to zero pressure, though a cube keeps a shear stress of about 1 GPa, and aged them: it put a vacancy (neutral, and +2) or a proton at each O, or a hydride beside each metal atom, relaxed, undid that and relaxed again, and kept any form that was over 0.04 eV lower with no O–O or metal–metal bond. A wider search can still find lower ones. A sputtered or ALD film isn't made so, and its structure may differ.", "known_errors": "An initial-state shift can have the wrong sign beside a defect: in our first 450 or so defects, r²SCAN's hole added 0.4 to 1.0 eV at a hydroxyl, and took 0.3 to 1.0 eV from a metal with trapped electrons, 0.2 ± 0.1 from a hydride's metal and 0.1 ± 0.2 from an O beside a vacancy. Beside a charged defect that was alone, with no free carriers, the shifts would be roughly 0.2 eV higher for each positive charge and lower for each negative one, which can be 100% of them, and that isn't added. The few drawn atoms leave the zero of the shifts with a hole unsure by about 0.04 eV, or 8% of a shift of 0.5 eV. In five defects' cells, a cutoff of 600 eV or four k-points moved r²SCAN's shifts by at most 0.01 eV, or 2% of their mean size. Between gases, such shifts were within about 5% of those of PySCF with all electrons, though each metal had only two or three gases. No larger cell was tried, and no second code has repeated a film.", "lab_check": "Against hydroxyls' measured O 1s shifts in eight crystalline hydroxides and oxyhydroxides, r²SCAN's were 14% (0.16 eV) off on average, mostly too small, which passes our bar of 25%. LAK's and HSE06's were 12% off. In amorphous InGaZnO₄, ZnGa₂O₄ and ZnAl₂O₄, seven separations of O 1s from a metal's line, less the same in that metal's own oxide, were 92% (0.23 eV) off in r²SCAN, which misses that bar, though the sources themselves scatter by 0.1 to 0.3 eV. The shifts of metal–metal bonds in GaSe and InSe had the right sign and were 33% too small, but are too few for a test. No shift at a vacancy or a hydride was checked.", "series": "XPS shifts: pairs of H in oxygen vacancies in amorphous In–Ga–Zn oxide (In:Ga:Zn = 5:1:3)", "cell": {"name": "cell 4, site 110", "atoms_with_no_defect": "In40 Ga8 Zn24 O96", "side_Å": 13.02, "film's_density_g/cm³": 6.31}, "charge": "0", "hydrogen_is": "two H on metals", "metals_about_the_vacant_site_in_the_perfect_film": "In3Zn", "atoms_within_4_Å_of_the_defect_or_described_below,_by_their_numbers_in_this_cell,_xyz_in_Å": "the vacant site: 0.61 0.01 -0.19; H 167: 0.00 0.00 0.00; H 168: 2.56 -0.46 0.33; In 8: -0.23 0.51 -1.78; In 3: 2.30 -1.64 -1.11; In 37: -0.55 -1.17 1.63; In 14: 2.25 -0.89 2.84; In 5: 4.78 -1.81 0.61; Zn 48: 0.79 2.01 1.51; O 93: 1.44 -0.44 -2.69; O 72: 3.19 -3.06 0.19; O 157: 0.67 0.46 2.69; O 150: 1.09 -2.36 1.96; O 89: -2.03 -2.06 0.43; O 108: 2.18 2.44 0.38; O 88: 4.35 -0.96 -1.93; O 166: -1.99 1.51 -1.60; O 159: 0.57 -2.91 -0.88; O 147: 5.53 0.10 0.54; O 130: 4.20 -1.40 2.76; O 109: -2.29 0.04 2.12; O 135: -1.07 2.68 1.23; O 79: 0.46 2.67 -1.96; O 116: -1.24 -1.25 -2.69; In 10: 5.15 0.99 -1.26; In 28: -1.46 -2.96 -1.39; Ga 47: 1.81 -3.97 1.08; In 15: -1.26 3.41 -0.80; O 80: 4.17 1.79 2.94; O 105: 3.74 1.64 -2.62; Ga 41: -3.46 -1.21 1.23; In 36: 2.61 3.00 -1.64; In 33: -3.07 1.97 1.46; O 102: 2.92 -3.16 -2.59", "atoms": [{"line": "O 1s of atom 72", "is": "the most changed O within 4 Å", "neighbours_(and_how_many_O_each_metal_has)": "Ga at 1.87 Å (5 O), In at 2.06 Å (5 O), In at 2.12 Å (5 O)", "from_the_defect_Å": 2.68, "in_the_perfect_film": "Ga at 1.97 Å (6 O), In at 2.10 Å (6 O), In at 2.11 Å (6 O), In at 2.40 Å (5 O)", "moved_from_there_Å": 1.18, "initial-state_shift_in_r²SCAN_eV": -0.97, "of_which_the_change_from_the_perfect_film_eV": -0.74, "shift_with_the_hole_eV": {"r²SCAN": -0.93, "LAK": -0.96, "HSE06": -0.96}}, {"line": "In 3d of atom 8", "is": "the nearest metal to an H on metal", "neighbours": "O at 2.04, 2.12, 2.23 and 2.28 Å; H at 1.86 Å; nearest metal Zn at 3.09 Å", "from_the_defect_Å": 1.86, "in_the_perfect_film": "O at 2.03, 2.10, 2.12, 2.24 and 2.25 Å; nearest metal Zn at 3.11 Å", "moved_from_there_Å": 0.27, "initial-state_shift_in_r²SCAN_eV": 0.5, "of_which_the_change_from_the_perfect_film_eV": 0.25, "shift_with_the_hole_eV": {"r²SCAN": 0.3, "LAK": 0.29, "HSE06": 0.32}}, {"line": "In 3d of atom 3", "is": "the nearest metal to an H on metal", "neighbours": "O at 2.12, 2.15, 2.16, 2.21 and 2.31 Å; H at 1.88 Å; nearest metal In at 3.02 Å", "from_the_defect_Å": 1.88, "in_the_perfect_film": "O at 2.11, 2.12, 2.12, 2.13, 2.24 and 2.33 Å; nearest metal In at 3.11 Å", "moved_from_there_Å": 0.31, "initial-state_shift_in_r²SCAN_eV": -0.45, "of_which_the_change_from_the_perfect_film_eV": -0.05, "shift_with_the_hole_eV": {"r²SCAN": -0.57, "LAK": -0.61, "HSE06": -0.64}}], "other_atoms_within_4_Å": {"columns": "the atom (and its neighbours), its distance from the defect in Å, its initial-state shift in r²SCAN, and the change in that from the perfect film, in eV", "rows": ["In 37 (5 O and 1 H, was 5 O) 2.08 0.37 0.26", "In 14 (4 O, was 5 O) 2.56 0.47 0.27", "In 5 (5 O, was 6 O) 2.61 -0.20 0.03", "Zn 48 (4 O) 2.63 -0.01 0.06", "O 93 (In3Zn) 2.67 0.15 0.04", "O 157 (In2Zn2) 2.81 0.49 0.27", "O 150 (In2Ga) 2.91 -0.34 0.00", "O 89 (In2Ga) 2.92 0.00 0.11", "O 108 (In2Zn, was In2Zn2) 2.92 -0.64 -0.50", "O 88 (In4) 2.93 -0.58 0.03", "O 166 (In3) 2.97 -0.53 -0.17", "O 159 (In3, was In3Ga) 3.00 -0.48 -0.45", "O 147 (In2Zn) 3.02 -0.07 0.15", "O 130 (In3Zn) 3.08 0.46 0.37", "O 109 (In2GaZn) 3.12 0.28 -0.12", "O 135 (In3Zn) 3.13 0.33 0.08", "O 79 (In3Zn) 3.20 0.38 -0.03", "O 116 (In2Zn2) 3.21 0.31 -0.01", "In 10 (5 O) 3.36 -0.09 0.04", "In 28 (5 O) 3.58 0.27 -0.14", "Ga 47 (5 O, was 6 O) 3.67 -0.28 -0.12", "In 15 (6 O) 3.72 0.22 0.04", "O 80 (In2Zn) 3.80 -0.54 0.03", "O 105 (In3) 3.81 -0.63 -0.11", "Ga 41 (5 O) 3.87 0.10 0.03", "In 36 (5 O, was 6 O) 3.88 -0.37 -0.41", "In 33 (5 O) 3.93 0.05 -0.04", "O 102 (In4) 3.99 -0.63 -0.06"]}, "initial-state_shifts_in_r²SCAN_of_the_cell's_95_O": {"mean_change_from_the_perfect_film_of_the_18_within_4_Å_eV": -0.06, "greatest_eV": {"here": 0.94, "at_the_same_sites_in_the_perfect_film": 0.92}, "number_over_+0.8_eV": {"here": 1, "at_the_same_sites_in_the_perfect_film": 1}}, "mean_seconds_for_one_hole_on_16_vCPUs,_with_the_last_two_starting_from_r²SCAN's_orbitals": {"the start in PBEsol": 260, "r²SCAN": 469, "LAK": 530, "HSE06": 2416}, "run_times": ["r²SCAN ground state, with core levels and field gradients, in VASP, 2 runs (168 to 169 atoms): 630 to 646 s each on 16 vCPUs (AMD EPYC).", "single points with a core hole in r²SCAN, then LAK, then HSE06, in VASP, 3 runs (169 atoms): 3,185 to 4,177 s each on 16 vCPUs (AMD EPYC, Intel Xeon).", "LAK ground state, with core levels and field gradients, in VASP (169 atoms): 998 s on 16 vCPUs (Intel Xeon).", "HSE06 ground state, with core levels and field gradients, in VASP (169 atoms): 3,091 s on 16 vCPUs (Intel Xeon)."]}